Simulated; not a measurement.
{"formula": "Fe2Al5", "space_group": "P6_3/mmc", "property": "electric field gradients and quadrupole couplings", "method": {"name": "r²SCAN", "program": "dft", "known_error": "In our tests on 74 crystals, none a known magnet or with a U, 83 quadrupole couplings lay typically 10% from the measured ones, but small ones can be far off, and in four salts with nearly degenerate d orbitals Fe's Mössbauer splittings were mostly 1.6 to 3 times too large."}, "notes": ["The gradients are for atoms at rest. Vzz is the tensor's principal value of largest size. A coupling is the size of eQVzz/h, for the isotope's tabulated quadrupole moment Q (Stone, IAEA, INDC(NDS)-0833, 2021). A site's number counts its element's sites in the structure's order.", "The gradients are those of the magnetic state, whose order, uneven filling of the orbitals or slight distortion can give a site a gradient or an asymmetry that the structure's symmetry forbids. Where it makes a site's atoms differ, the largest is given. An NQR line leaves out the hyperfine field of that order, which would split it.", "The remaining notes are on the crystal's structure and ground state.", "r²SCAN puts the magnetic metals Cr, Fe and Co too low in energy beside many of their compounds, so one that has been made can seem unstable, most of all where that element is among its competing phases.", "r²SCAN can give a metal moments that are too large, or that the real one lacks, and can choose the wrong order."], "caution": "Some of these results are doubtful; see the notes after them.", "values": {"sites": {"Fe1": {"Vzz_1e21_V_per_m2": -3.15, "asymmetry": 0.0}, "Fe2": {"Vzz_1e21_V_per_m2": 4.94, "asymmetry": 0.55}, "Al1": {"Vzz_1e21_V_per_m2": -2.52, "asymmetry": 0.0, "Vzz_axis": "along c", "isotope": "27Al", "quadrupole_coupling_size_MHz": 8.95, "highest_NQR_line_MHz": 2.68}, "Al2": {"Vzz_1e21_V_per_m2": -2.97, "asymmetry": 0.85, "Vzz_axis": "at right angles to c (towards a neighbouring Fe)", "isotope": "27Al", "quadrupole_coupling_size_MHz": 10.5, "highest_NQR_line_MHz": 2.85}, "Al3": {"Vzz_1e21_V_per_m2": -3.07, "asymmetry": 0.2, "Vzz_axis": "towards a neighbouring Fe", "isotope": "27Al", "quadrupole_coupling_size_MHz": 10.9, "highest_NQR_line_MHz": 3.24}}}, "structure": {"cell": {"a": 7.599, "c": 7.802}, "sites": [["Fe", "2c", "1/3", "2/3", 0.25], ["Fe", "6h", 0.8792, 0.7584, 0.25], ["Al", "2a", 0, 0, 0], ["Al", "6h", 0.5319, 0.0638, 0.25], ["Al", "12k", 0.1981, 0.3962, 0.0514]], "relaxed_in": "r²SCAN", "starting_structure": "a guess, made by putting other elements into another crystal's structure, and relaxing or resizing it with learned potentials"}, "ground_state": {"method": "r²SCAN", "program": "dft", "energy_above_hull_meV_per_atom": 14, "magnetic_order": "antiferromagnetic"}, "notes_on_the_results": {"notes": ["By Löwdin's projections, Al1's p orbital along the axis of Vzz holds 0.99 electrons, and the two across it 0.74 each on average; Al2's p orbital along the axis of Vzz holds 0.81 electrons, and the two across it 0.68 each on average; Al3's p orbital along the axis of Vzz holds 0.82 electrons, and the two across it 0.72 each on average. These counts move charge from anions to cations, so they compare only between sites with like neighbours, and to about 0.03 electron. In our tests such counts followed large changes of a gradient, but not always those of about 10%.", "At Fe1 and Fe2, a coarser mesh of k-points may change the gradient by up to a quarter, or by 0.04 × 10²¹ V/m² where it is small.", "Where the asymmetry is near 1, Vzz's sign and axis say little."]}, "run_times": {"this_property": ["r²SCAN single point with electric field gradients, 2 runs (28 atoms, spin-polarised): 61 s (6×6×6 k-mesh) and 79 s (7×7×7 k-mesh) on 16 vCPUs (AMD EPYC).", "r²SCAN single point (28 atoms, 7×7×7 k-mesh, spin-polarised): 2.4 min on 16 vCPUs (Intel Xeon).", "Together these used 76 vCPU-minutes."]}}